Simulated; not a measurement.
{"step": "H2* + Br* → HBr* + H*", "face": "tetragonal WSi₂(112)", "about": "Part of a network of reactions for the thermal atomic layer deposition of WSi2 on itself. The slab was cut from the crystal at rev-vdW-DF2's lattice (a = 3.226, c = 7.858 Å), and is 8.4 Å thick, with its lowest 57% of atoms held and Si outermost. In rev-vdW-DF2 it had the lowest surface energy of 19 endings of 9 low-index faces that aren't polar, each in its smallest cell, at chemical potentials midway between those of the film's equilibria with its two neighbouring solids. In rev-vdW-DF2's tests of this slab with Cl, CO and an adatom, a finer k-mesh than the energies' moved an energy of adsorption by up to 0.005 eV (0.3%), a wider cell (where the site was the same) by 0.04 eV (2.4%), and more held layers by 0.09 eV (5.5%), where the percentages are of those energies' mean size. Its outer atoms shift off their symmetric places, in patterns that lie within 0.02 eV a cell of one another. The film is taken to be this form of the crystal, though it may grow in another, or be amorphous.", "method": "Plane-wave PAW DFT in our DFT code. rev-vdW-DF2 made the structures and vibrations, from starts that learned potentials proposed, and r²SCAN+rVV10, optB88-vdW and RPBE are single points on those structures. optB88-vdW is close kin to rev-vdW-DF2, so their agreement shows little, and RPBE has no dispersion, so it binds large fragments too weakly. A star marks what is adsorbed. Each fragment is alone in its cell on a clean face, where a film that grows is crowded and rough. Energies are electronic, with no zero-point energy unless they say so. The slab is W24Si60, with its lowest 48 atoms held, in a cell of 1.24 nm² by 25 Å, with a dipole correction. Its k-mesh is 2×2 shifted for structures and 3×3 for energies, which are extrapolated from a Gaussian smearing of 0.2 eV. Each energy had a search for lower electronic states. rev-vdW-DF2's also tested for a magnet, and the other methods have spin only where it found one. Wavenumbers are with the slab held still, so by the reduced mass the stretch of a bond to one of its atoms is too low, by up to about half where that atom is much the lighter. Reactants and products are each at their lowest found, and apart, from runs that aren't among those timed here. For a metal complex that any cycle doses, a whole silane, H2, O2, O3 and N2O, that is only among the forms in which it lands from the gas. Atoms count as bonded within 1.22 times the sum of their covalent radii plus 0.1 Å, and hollows of different stacking aren't told apart.", "search": "The learned potential PET-MAD began 18 scans and 40 guesses with the bonds half made, and refined the lowest, which it also tried at 24 other places. Another learned potential climbed from 32 copies of the lowest tops. DFT tried 3 of the lowest paths, and a lower one may exist. Moves between sites and conformers are taken to be faster than the step. One calculator jumped between all these structures, which is the likely cause of any warning on its trajectory's energy.", "known_errors": ["Against 15 barriers of small molecules on Ru, Rh, Ir and NiAl, derived from measurements (three are those of functionals that match molecular beams, one of them RPBE), the mean absolute error was 0.41 eV (46% of the mean size) in rev-vdW-DF2, 0.50 (55%) in r²SCAN+rVV10, 0.35 (39%) in optB88-vdW and 0.16 (18%) in RPBE. On average rev-vdW-DF2 put the 7 from the gas 0.56 eV (77%) too low, the 5 splittings on the surface 0.29 eV (31%) too low and the 3 recombinations 0.28 eV (22%) too high. In rev-vdW-DF2, 29 differences between them of over 0.2 eV (0.87 on average) were 58% off, and 86% had the right sign. So rev-vdW-DF2 missed our pass mark (0.2 eV and 25%, with differences under 50% off and 85% right in sign). RPBE met it. Trends between faces are barely tested. No measured case had a halogen, a precursor or a large ligand, or was on Mo or a silicide.", "A random 162 steps were searched again on PET-MAD alone, about three times as hard and from another seed. In rev-vdW-DF2 its top was over 0.1 eV lower (about 14% of a typical barrier) in 24, and that much higher in 11. Only 10 of the lower ones were converged saddles that lead to the products, and those were at most 0.5 eV lower.", "As a test of the program alone, VASP made r²SCAN+rVV10 single points on the same structures for 1099 steps of smaller fragments without spin. Its barriers differed from our DFT code's by a mean 0.004 eV (0.6% of their mean size), and by at most 0.03."], "outcome": "The top is a saddle that was converged on DFT's forces, with a negative curvature along its mode. DFT relaxations from its two sides gave the structures before and after it. Those could stop at 0.05 eV/Å, so either may be a shelf and no true minimum.", "top_above_the_reactants_eV": {"rev-vdW-DF2": 1.03, "r²SCAN+rVV10": 1.01, "optB88-vdW": 1.1, "RPBE": 1.15, "range": "0.14 eV, 13% of their mean size (0.09 eV without RPBE)"}, "reaction_energy_eV": {"rev-vdW-DF2": 0.79, "r²SCAN+rVV10": 0.78, "optB88-vdW": 0.82, "RPBE": 0.82, "range": "0.04 eV, 5% of their mean size (0.04 eV without RPBE)", "signs": "agree"}, "rates": {"about": "By transition-state theory, at kT/h over the highest in free energy of the top and the two sides, with no tunnelling, diffusion or count of equivalent paths. Where two fragments meet, a constant is per site, and is to be multiplied by both coverages. The adsorbate's atoms vibrate harmonically on a rigid slab, with imaginary modes and those under 50 cm⁻¹ raised to that, which understates the entropy of what is loosely bound.", "°C": [200, 300, 400], "forward": {"rev-vdW-DF2_zero_point_change_to_the_top_eV": 0.0, "rev-vdW-DF2_prefactor_over_the_top_at_300_°C_per_s": "5.4e+09", "log10_rate_constant_per_s": {"rev-vdW-DF2": [-1.1, 0.7, 1.9], "r²SCAN+rVV10": [-0.8, 0.9, 2.0], "optB88-vdW": [-1.8, 0.1, 1.4], "RPBE": [-2.3, -0.4, 1.0], "range": [1.5, 1.3, 1.0], "range_without_RPBE": [1.0, 0.8, 0.6]}}, "backward": {"rev-vdW-DF2_zero_point_change_to_the_top_eV": -0.06, "rev-vdW-DF2_prefactor_over_the_top_at_300_°C_per_s": "7.3e+11", "log10_rate_constant_per_s": {"rev-vdW-DF2": [9.9, 10.2, 10.5], "r²SCAN+rVV10": [10.1, 10.4, 10.6], "optB88-vdW": [9.5, 9.9, 10.2], "RPBE": [8.9, 9.4, 9.8], "range": [1.2, 1.0, 0.8], "range_without_RPBE": [0.6, 0.5, 0.4]}}}, "in_rev-vdW-DF2": {"apart": {"H2*": "no bond to the slab", "Br*": "Br to 1 Si", "HBr*": "no bond to the slab", "H*": "H to 1 Si"}, "along_the_path": {"before": {"eV_against_the_top_on_the_structures_mesh": -1.04, "parting_H1–H2_Å": 0.75, "forming_H2–Br3_Å": 3.42, "bonded": "Br to 1 Si"}, "top": {"eV_against_the_top_on_the_structures_mesh": 0.0, "parting_H1–H2_Å": 1.02, "forming_H2–Br3_Å": 1.71, "bonded": "H to 1 Si; Br to 1 Si"}, "after": {"eV_against_the_top_on_the_structures_mesh": -0.21, "parting_H1–H2_Å": 1.82, "forming_H2–Br3_Å": 1.45, "bonded": "H to 1 Si"}}, "at_the_top": {"bonds_to_the_slab_Å": {"H1–Si(s)": [1.67], "Br3–Si(s)": [2.81]}, "own_bonds_Å": {"H2–Br3": 1.71}, "bader_charge_e": -0.57, "bader_charges_e": {"H1": -0.43, "H2": 0.22, "Br3": -0.35}, "work_function_eV": {"clean": 4.63, "with_it": 4.7}, "largest_move_of_a_slab_atom_Å": 0.24, "wavenumbers_cm-1": "322i 32 80 198 476 772 852 1114 1467", "structure_Å": "H1 0.00 0.00 1.62; H2 -0.62 0.72 1.99; Br3 -1.66 1.98 2.51; Si(s) 0.41 -0.26 0.02; Si(s) -2.61 2.82 0.01"}}, "run_times": ["a search for a fragment's poses with the learned potential PET-MAD (86 atoms): 230 s on 16 vCPUs (AMD EPYC).", "a search for a step's saddles with the learned potential PET-MAD (87 atoms): 1,091 s on 16 vCPUs (AMD EPYC).", "rev-vdW-DF2 search for a saddle and its ends in our DFT code, with the learned potential PET-MAD choosing the steps (87 atoms): 711 s on 16 vCPUs (Intel Xeon).", "rev-vdW-DF2 relaxation of a slab in our DFT code (84 atoms): 26 s on 16 vCPUs (AMD EPYC).", "rev-vdW-DF2 single point on a slab in our DFT code, with a search for lower electronic states, 3 runs (84 to 87 atoms): 16 to 175 s each on 16 vCPUs (AMD EPYC).", "r²SCAN+rVV10 single point on a slab in our DFT code, with a search for lower electronic states, 2 runs (84 to 87 atoms): 82 to 131 s each on 16 vCPUs (AMD EPYC, Intel Xeon).", "optB88-vdW single point on a slab in our DFT code, with a search for lower electronic states, 2 runs (84 to 87 atoms): 29 to 55 s each on 16 vCPUs (AMD EPYC, Intel Xeon).", "RPBE single point on a slab in our DFT code, with a search for lower electronic states, 2 runs (84 to 87 atoms): 19 to 24 s each on 16 vCPUs (AMD EPYC).", "searches for saddles and their ends with a learned potential, and not DFT (87 atoms): 17 s on one shared H100.", "rev-vdW-DF2 force constants of an adsorbate by finite differences in our DFT code (87 atoms): 531 s on 16 vCPUs (Intel Xeon)."]}